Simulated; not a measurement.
{"formula": "CdSnP2", "space_group": "I-42d", "property": "Mössbauer parameters", "of": {"nucleus": "119Sn"}, "method": {"name": "r²SCAN+rVV10", "program": "dft", "known_error": "In our tests its isomer shifts missed 27 measured ones by 0.12 mm/s on average, and its splittings were typically a quarter off, and too large for tin(II)."}, "notes": ["The parameters are for atoms at rest. The splitting has the sign of eQVzz, for the excited nucleus's tabulated quadrupole moment Q of −132 mb (Stone, IAEA, INDC(NDS)-0833, 2021).", "The isomer shift is against CaSnO₃ or SnO₂, from the density at the nucleus by a straight line that is fitted to measured shifts. How well it ranks similar crystals hasn't been tested.", "Spin–orbit coupling is left out, which can move the gradients at and beside Sn. In our tests it moved some heavy elements' by next to nothing, and Bi's in Bi₂Se₃ by over half."], "caution": "The crystal's structure or ground state is in some doubt; see the notes after the results.", "values": {"sites": {"Sn": {"isomer_shift_mm_per_s": 1.61, "quadrupole_splitting_mm_per_s": 0.02, "Vzz_1e21_V_per_m2": -0.22, "asymmetry": 0, "Vzz_axis": "along c"}}}, "structure": {"cell": {"a": 5.911, "c": 11.551}, "sites": [["Cd", "4a", 0, 0, 0], ["Sn", "4b", 0, 0, 0.5], ["P", "8d", 0.2571, 0.25, 0.125]], "relaxed_in": "r²SCAN+rVV10", "starting_structure": "a calculated one from the Materials Project"}, "ground_state": {"method": "r²SCAN+rVV10", "program": "dft", "energy_above_hull_meV_per_atom": 0, "magnetic_order": "none"}, "notes_on_the_results": {"notes": ["By Löwdin's projections, Sn's valence shell holds 1.24 s and 2.20 p electrons, of which the p orbital along the axis of Vzz holds 0.73 electrons, and the two across it 0.73 each on average. These counts move charge from anions to cations, so they compare only between sites with like neighbours, and to about 0.03 electron. So small an imbalance says little about the gradient. In a few test crystals an s electron was worth about +3.6 mm/s of shift, and a p electron −0.4.", "The remaining notes are on the crystal's structure and ground state.", "At its size, the gap in r²SCAN+rVV10 is typically 20 to 40% too narrow, by our tests, and can be under half the real one."]}, "run_times": {"this_property": ["r²SCAN+rVV10 single point with electric field gradients (8 atoms, 200 k-points): 30 s on 4 vCPUs (Intel Xeon).", "r²SCAN+rVV10 single point (8 atoms, 200 k-points): 40 s on 4 vCPUs (Intel Xeon).", "Together these used 4.7 vCPU-minutes."]}}